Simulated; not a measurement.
{"formula": "CoAuTe4", "space_group": "P2/m", "property": "Mössbauer parameters", "of": {"nucleus": "197Au"}, "method": {"name": "r²SCAN+rVV10", "program": "dft", "known_error": "Those of linear gold(I) were 11 to 38% too small, and those of square-planar gold(III) up to 1.9 mm/s off, most of all where the measured one is near zero. These runs use the DFT code's usual PAW data, as the ground state did."}, "notes": ["The hyperfine field rests on the calculated magnetic order, leaves out its orbital and dipolar parts, which can be as large, and isn't given as a value. It has hardly been tested at this nucleus, and may be several times off.", "Spin–orbit coupling is left out, which can move the gradients at and beside Au and Te. In our tests it moved some heavy elements' by next to nothing, and Bi's in Bi₂Se₃ by over half.", "The gradients are those of the magnetic state, whose order, uneven filling of the orbitals or slight distortion can give a site a gradient or an asymmetry that the structure's symmetry forbids."], "caution": "The crystal's structure or ground state is in some doubt; see the notes after the results.", "structure": {"cell": {"a": 5.26, "b": 3.948, "c": 7.31, "beta": 89.02}, "sites": [["Co", "1a", 0, 0, 0], ["Au", "1f", 0, 0.5, 0.5], ["Te", "2m", 0.2282, 0, 0.6883], ["Te", "2n", 0.2747, 0.5, 0.1158]], "relaxed_in": "r²SCAN+rVV10", "starting_structure": "a calculated one, made by putting other elements into a structure from the Materials Project or the Crystallography Open Database and relaxing it with the learned potential PET-OMat"}, "values": {"sites": {"Au": {"isomer_shift_mm_per_s": null, "quadrupole_splitting_mm_per_s": 2.67, "Vzz_1e21_V_per_m2": 24.7, "asymmetry": 0.32, "Vzz_axis": "at 87° to its shortest bond (to Te)", "contact_hyperfine_field_T": null}}}, "ground_state": {"method": "r²SCAN+rVV10", "program": "dft", "energy_above_hull_meV_per_atom": 6, "magnetic_order": "ferromagnetic"}, "notes_on_the_results": {"notes": ["The parameters are for atoms at rest. Velocities are for the γ ray of 77.3 keV. The splitting has the sign of eQVzz, for the ground level's tabulated quadrupole moment Q of +547 mb (Stone, IAEA, INDC(NDS)-0833, 2021).", "At Au the isomer shift comes out as +2.33 mm/s.", "At Au the calculation gives a contact hyperfine field of −8.5 T, counted as positive along the crystal's net spin moment.", "By Löwdin's projections in the DFT code, Au's d orbitals hold 9.57 electrons, and dxy + dx²−y² − (dxz + dyz)/2 − dz² is −0.22, with z along the axis of Vzz. These counts move charge from anions to cations, so they compare only between sites with like neighbours, and to about 0.03 electron. A positive imbalance makes Vzz more positive, but uneven p orbitals, which aren't counted, often outweigh it.", "The isomer shift is against a source in Pt, from the density at the nucleus by a straight line that is fitted to the measured shifts of 12 sites. It misses those by nearly a fifth of their range, so the shift isn't given as a value.", "The remaining notes are on the crystal's structure and ground state.", "DFT often gives a metal weak moments that the real one lacks, so this one's may not be real."]}, "run_times": {"this_property": ["r²SCAN+rVV10 single point with electric field gradients (6 atoms, 2,464 k-points, spin-polarised): 2.2 min on 16 vCPUs (Intel Xeon).", "r²SCAN+rVV10 single point with electric field gradients on a coarser k-mesh as a check (6 atoms, 1,152 k-points, spin-polarised): 1.7 min on 16 vCPUs (Intel Xeon).", "r²SCAN+rVV10 single point (6 atoms, 560 k-points, spin-polarised): 55 s on 16 vCPUs (AMD EPYC).", "Together these used 77 vCPU-minutes."]}}